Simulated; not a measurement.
{"material": "amorphous SiO₂/largely crystalline HfO₂ with an oxide layer of 75% Rb and 25% Mg", "family": "dipole layers between amorphous silica and largely crystalline hafnia", "design": {"dopant": "Rb", "codopant": "Mg", "share": 25}, "added_cations_1e14_per_cm2": {"Mg": 1.81, "Rb": 5.44}, "method": "Learned potentials made this structure. NEP89 quenched the two films, and PET-MAD relaxed them, and then, with every mass set to 25 u, melted the middle of the stack at 5000 K, held it at 3200 K for 4.5 ps, cooled it to 1400 K in 9 ps and then to 100 K, and relaxed it. r²SCAN at 500 eV (PAW, Γ point, dipole correction) then relaxed it for up to 12 steps, towards 0.12 eV/Å. Atoms tagged 0 stayed where the potentials put them, and those tagged 2 moved as one body. The undoped stacks' and crystalline oxides' values were calculated beforehand in the DFT code, with the same PAW files. A threshold shift is the vacuum step of a blank, which is the same stack with a layer of HfO₂, less this stack's.", "check_against_measurements": "This method missed its check: for six elements, differences between mean shifts were 0.32 V off, where 0.25 was allowed and predicting no change gives 0.44. That supports a large change's direction, and not its size. The other quantities are unchecked. No measured shift was compared for Rb.", "limits": "There is no silicon channel, gate metal or fixed charge, and the layer was put at the interface by hand. The potentials have no explicit long-range electrostatics. PET-MAD's energies favour large dipoles more than r²SCAN's do, so it probably exaggerates differences between layers. The slab's free faces can set its gap. The melt's height is fixed by an assumed volume for each oxide, which the added thickness mostly repeats.", "note": "This is one small glass. Its step scatters from glass to glass by 0.6 to 1.2 V, depending on the layer, so only the mean of many is a prediction. A state's shares are as the DFT code divides it among the atoms, and another division would give other shares.", "zero_of_the_shifts": "The blank only adds HfO₂ to HfO₂, which should shift nothing, yet its vacuum step lies 0.26 ± 0.05 V from that of the stack with no layer, for an unknown cause. So the zero of these shifts is unsure by about that much, and those from the blank were mostly more negative than the measured ones.", "threshold_shift_of_all_cells_V": {"mean": -1.719, "standard_error": 0.12, "cells": 122, "mean_from_the_stack_with_no_layer": -1.463}, "r2SCAN": {"vacuum_step_hafnia_less_silica_eV": 2.183, "slab_gap_eV": 1.926, "highest_filled_state_shares": {"Si": 0.0, "O": 0.95, "Hf": 0.05, "Rb": 0.0, "Mg": 0.0}, "lowest_empty_state_shares": {"Si": 0.24, "O": 0.7, "Hf": 0.0, "Rb": 0.06, "Mg": 0.0}, "threshold_shift_V": -4.115, "largest_force_left_eV_per_angstrom": 0.466, "dopants": {"Mg": {"effective_coordination_number": 3.95, "oxygen_bond_angstrom": 1.99, "share_of_its_oxygens_on_Si": 0.29, "share_of_its_oxygens_on_Hf": 0.71}, "Rb": {"effective_coordination_number": 4.92, "oxygen_bond_angstrom": 2.903, "share_of_its_oxygens_on_Si": 0.56, "share_of_its_oxygens_on_Hf": 0.44}}, "Si_O_Si_bridges": 47, "oxygens_on_one_Si": 3, "O_O_bonds": 0}, "structure_from_the_learned_potentials": {"cell_angstrom": [10.5, 10.5, 29.0], "elements": "Si O O O O Si Si O O O Si O Si O O Si Si O Si Si O O O O O O O Si O O Si O O O O O O O Si O Si Si O O Si O Si O O O O Si O O O O Si O O O Si O O Si O O Si O O Si Si Si O Hf Hf O O O O O O O O Hf O Hf O O O O O Hf O Hf O Hf O O O O O Hf Hf O O Hf Hf O O O O O Hf Hf O O O O Hf Hf O O O O Hf Hf O O O O Hf Hf O O Hf Hf O Hf Hf O O O Hf O O O O Rb Mg O O Rb Rb Rb Mg Rb Rb", "tags": "0000010110110111001010101011001011000011011001010110110111100001101001002212221211111122212121211221211122121112221111221221121112222221122122111111111111111", "positions_angstrom": [[2.89, 8.423, 5.719], [7.888, 6.806, 6.067], [8.286, 2.009, 7.046], [9.665, 8.575, 5.571], [4.387, 8.602, 5.144], [8.333, 1.622, 13.655], [6.776, 9.222, 8.6], [4.065, 3.085, 9.836], [8.102, 3.32, 13.536], [8.072, 8.752, 7.737], [9.837, 8.703, 11.038], [9.944, 7.616, 9.821], [1.938, 3.24, 6.786], [7.312, 0.01, 9.551], [9.053, 1.994, 10.526], [9.156, 6.171, 9.776], [1.843, 8.073, 8.26], [3.144, 2.26, 6.306], [6.902, 7.722, 11.218], [1.388, 6.0, 6.261], [6.341, 2.156, 10.48], [4.971, 0.527, 5.554], [0.642, 8.523, 12.022], [1.742, 9.541, 5.362], [10.214, 5.12, 10.43], [8.966, 5.626, 8.255], [7.778, 6.314, 10.6], [9.715, 3.616, 13.92], [0.643, 9.047, 7.719], [0.4, 2.81, 6.482], [10.422, 1.209, 10.106], [2.182, 4.626, 6.023], [3.385, 8.34, 12.069], [10.013, 1.968, 13.682], [7.006, 9.18, 5.309], [5.868, 2.868, 5.998], [1.496, 6.551, 7.792], [10.315, 5.756, 5.963], [2.011, 7.848, 11.438], [6.042, 8.939, 12.13], [8.16, 8.385, 6.142], [7.628, 1.159, 10.709], [7.691, 0.902, 12.301], [10.125, 0.452, 6.091], [8.85, 5.644, 6.632], [1.487, 1.715, 10.37], [0.329, 9.528, 6.181], [2.202, 8.119, 9.818], [4.987, 1.571, 8.057], [6.321, 8.131, 9.67], [1.756, 6.303, 11.778], [9.874, 1.693, 7.063], [10.148, 10.208, 10.558], [4.692, 7.764, 14.235], [2.157, 7.042, 5.284], [5.62, 6.684, 11.818], [4.877, 7.943, 12.682], [2.084, 4.037, 11.022], [8.384, 8.487, 11.678], [5.635, 9.435, 7.474], [4.702, 1.822, 6.465], [6.578, 3.609, 8.36], [3.113, 8.473, 7.336], [0.87, 4.983, 11.541], [7.928, 0.85, 14.93], [1.97, 3.516, 8.371], [2.399, 3.006, 9.85], [10.328, 1.296, 8.548], [8.047, 4.34, 6.168], [5.508, 2.605, 9.183], [7.188, 3.207, 6.89], [5.518, 9.542, 5.86], [3.503, 1.983, 22.029], [0.002, 0.512, 23.422], [1.629, 7.58, 18.159], [6.999, 1.982, 22.033], [5.248, 4.47, 23.798], [5.254, 6.911, 23.849], [5.315, 3.258, 20.193], [5.255, 9.719, 23.795], [4.616, 5.996, 16.86], [3.571, 8.694, 18.056], [8.736, 8.543, 20.088], [3.486, 10.005, 19.662], [5.258, 0.542, 19.842], [8.872, 7.453, 18.162], [10.5, 4.51, 21.841], [10.497, 7.234, 22.036], [0.008, 9.762, 21.837], [10.464, 1.549, 18.178], [1.755, 9.717, 23.792], [3.572, 4.706, 19.862], [3.5, 4.511, 21.843], [5.305, 2.028, 18.343], [0.001, 1.985, 22.035], [7.01, 4.547, 19.743], [9.013, 7.201, 16.24], [3.501, 7.232, 22.039], [8.749, 4.47, 23.797], [8.62, 3.286, 20.158], [7.005, 7.23, 22.03], [3.763, 4.035, 16.303], [5.027, 7.267, 18.441], [2.95, 6.346, 19.03], [1.755, 1.658, 23.845], [3.504, 0.512, 23.42], [8.582, 2.0, 18.635], [8.747, 6.914, 23.856], [5.181, 8.548, 20.188], [1.702, 8.63, 20.11], [1.99, 3.119, 16.579], [3.507, 9.756, 21.838], [7.001, 5.764, 23.426], [8.749, 3.1, 22.324], [5.348, 5.807, 19.79], [7.024, 0.751, 18.092], [1.771, 7.024, 16.2], [1.925, 3.419, 20.082], [7.0, 0.514, 23.424], [8.75, 8.35, 22.321], [0.084, 6.326, 18.243], [1.748, 4.466, 23.797], [8.755, 9.723, 23.789], [3.788, 3.54, 18.31], [1.898, 2.249, 18.431], [1.75, 8.348, 22.321], [3.541, 4.817, 14.524], [1.75, 0.652, 19.868], [3.481, 0.981, 18.109], [5.249, 1.663, 23.851], [5.25, 3.102, 22.324], [5.254, 8.348, 22.322], [1.745, 6.909, 23.851], [7.002, 9.76, 21.84], [10.496, 5.762, 23.427], [6.938, 9.801, 19.657], [5.033, 2.556, 16.276], [1.752, 3.1, 22.321], [3.498, 5.762, 23.428], [9.89, 4.356, 15.292], [8.749, 1.663, 23.851], [7.002, 4.508, 21.842], [0.044, 10.089, 19.745], [7.755, 5.908, 18.597], [6.765, 8.411, 18.115], [6.997, 3.306, 18.132], [8.703, 0.541, 19.967], [4.63, 6.101, 9.029], [0.061, 5.933, 16.22], [0.2, 4.364, 12.845], [0.034, 9.018, 18.046], [7.188, 5.084, 15.87], [5.836, 9.982, 15.734], [10.052, 9.456, 15.175], [3.491, 6.678, 15.271], [2.237, 2.131, 13.972], [5.495, 4.076, 12.703]]}, "structure_after_r2SCAN": {"cell_angstrom": [10.5, 10.5, 29.0], "elements": "Si O O O O Si Si O O O Si O Si O O Si Si O Si Si O O O O O O O Si O O Si O O O O O O O Si O Si Si O O Si O Si O O O O Si O O O O Si O O O Si O O Si O O Si O O Si Si Si O Hf Hf O O O O O O O O Hf O Hf O O O O O Hf O Hf O Hf O O O O O Hf Hf O O Hf Hf O O O O O Hf Hf O O O O Hf Hf O O O O Hf Hf O O O O Hf Hf O O Hf Hf O Hf Hf O O O Hf O O O O Rb Mg O O Rb Rb Rb Mg Rb Rb", "tags": "0000010110110111001010101011001011000011011001010110110111100001101001002212221211111122212121211221211122121112221111221221121112222221122122111111111111111", "positions_angstrom": [[2.89, 8.423, 5.719], [7.888, 6.806, 6.067], [8.286, 2.009, 7.046], [9.665, 8.575, 5.571], [4.387, 8.602, 5.144], [8.562, 1.03, 13.468], [6.776, 9.222, 8.6], [4.061, 3.079, 9.818], [8.306, 2.72, 13.653], [8.072, 8.752, 7.737], [9.848, 8.723, 11.013], [9.995, 7.598, 9.817], [1.938, 3.24, 6.786], [7.285, 0.061, 9.425], [8.995, 2.022, 10.475], [9.216, 6.154, 9.768], [1.843, 8.073, 8.26], [3.144, 2.26, 6.306], [6.917, 7.567, 11.207], [1.388, 6.0, 6.261], [6.32, 2.134, 10.479], [4.971, 0.527, 5.554], [0.7, 8.617, 11.956], [1.742, 9.541, 5.362], [10.258, 5.056, 10.322], [8.966, 5.626, 8.255], [7.853, 6.238, 10.62], [9.958, 3.001, 13.715], [0.643, 9.047, 7.719], [0.4, 2.81, 6.482], [10.395, 1.25, 10.126], [2.182, 4.626, 6.023], [3.423, 8.048, 12.113], [10.194, 1.437, 13.117], [7.006, 9.18, 5.309], [5.868, 2.868, 5.998], [1.496, 6.551, 7.792], [10.315, 5.756, 5.963], [1.987, 7.747, 11.47], [6.101, 8.403, 12.45], [8.16, 8.385, 6.142], [7.614, 1.133, 10.63], [7.664, 0.62, 12.139], [10.125, 0.452, 6.091], [8.85, 5.644, 6.632], [1.453, 1.79, 10.382], [0.329, 9.528, 6.181], [2.22, 8.02, 9.827], [4.987, 1.571, 8.057], [6.35, 8.157, 9.711], [1.495, 6.283, 11.92], [9.874, 1.693, 7.063], [10.104, 10.224, 10.487], [4.65, 6.68, 14.04], [2.157, 7.042, 5.284], [5.544, 6.406, 11.458], [4.849, 7.341, 12.639], [2.141, 4.164, 10.945], [8.376, 8.465, 11.576], [5.635, 9.435, 7.474], [4.702, 1.822, 6.465], [6.578, 3.609, 8.36], [3.113, 8.473, 7.336], [0.825, 4.895, 11.519], [8.398, 0.032, 14.637], [1.97, 3.516, 8.371], [2.405, 3.045, 9.861], [10.328, 1.296, 8.548], [8.047, 4.34, 6.168], [5.501, 2.608, 9.191], [7.188, 3.207, 6.89], [5.518, 9.542, 5.86], [3.906, 0.592, 22.194], [0.405, -0.879, 23.587], [2.056, 6.264, 18.317], [7.401, 0.591, 22.198], [5.65, 3.079, 23.964], [5.656, 5.52, 24.014], [5.702, 1.908, 20.344], [5.657, 8.328, 23.96], [5.071, 4.773, 16.9], [3.965, 7.394, 18.224], [9.141, 7.171, 20.237], [3.889, 8.681, 19.834], [5.678, -0.799, 19.997], [9.283, 6.137, 18.32], [10.902, 3.119, 22.007], [10.9, 5.843, 22.201], [0.411, 8.37, 22.002], [10.832, 0.379, 18.145], [2.158, 8.326, 23.958], [3.987, 3.358, 20.021], [3.903, 3.12, 22.008], [5.718, 0.704, 18.527], [0.403, 0.594, 22.2], [7.432, 3.208, 19.929], [9.361, 6.048, 16.366], [3.904, 5.84, 22.204], [9.151, 3.079, 23.962], [9.024, 1.925, 20.345], [7.408, 5.839, 22.195], [4.223, 2.723, 16.419], [5.42, 5.957, 18.571], [3.368, 4.987, 19.128], [2.158, 0.267, 24.01], [3.906, -0.879, 23.585], [9.001, 0.67, 18.823], [9.15, 5.523, 24.022], [5.579, 7.201, 20.334], [2.116, 7.265, 20.273], [2.478, 1.767, 16.649], [3.91, 8.365, 22.003], [7.404, 4.373, 23.591], [9.152, 1.709, 22.489], [5.772, 4.451, 19.861], [7.437, -0.595, 18.218], [2.195, 5.864, 16.317], [2.359, 2.06, 20.196], [7.403, -0.877, 23.589], [9.153, 6.959, 22.486], [0.505, 5.016, 18.28], [2.151, 3.075, 23.962], [9.158, 8.332, 23.954], [4.216, 2.255, 18.414], [2.294, 0.928, 18.534], [2.153, 6.956, 22.486], [3.913, 3.58, 14.654], [2.101, -0.692, 19.93], [3.904, -0.329, 18.278], [5.651, 0.272, 24.017], [5.653, 1.711, 22.489], [5.657, 6.957, 22.488], [2.147, 5.518, 24.016], [7.404, 8.369, 22.006], [10.899, 4.371, 23.592], [7.342, 8.445, 19.814], [5.5, 1.255, 16.412], [2.154, 1.709, 22.487], [3.901, 4.371, 23.594], [10.498, 3.367, 15.141], [9.152, 0.272, 24.016], [7.405, 3.117, 22.007], [0.435, 8.666, 19.97], [8.281, 4.534, 18.81], [7.176, 7.059, 18.272], [7.414, 1.969, 18.318], [9.14, -0.827, 20.098], [4.618, 6.084, 8.932], [0.469, 4.892, 16.244], [0.09, 4.06, 12.635], [0.438, 7.683, 18.228], [7.68, 3.683, 16.209], [6.307, 9.041, 15.677], [10.27, 8.697, 15.746], [3.856, 5.46, 15.38], [2.316, 1.273, 14.027], [5.846, 3.95, 12.855]]}, "run_times": ["melt and quench of 2 cells with the learned potential PET-MAD, 64 runs (157 atoms): 2,213 to 6,063 s each on 4 vCPUs (AMD EPYC, Intel Xeon).", "r²SCAN relaxation, 122 runs (157 atoms): 121 to 1,077 s each on 16 vCPUs (AMD EPYC, Intel Xeon).", "HSE06 single point, 4 runs (157 atoms): 434 to 821 s each on 16 vCPUs (AMD EPYC, Intel Xeon)."]}